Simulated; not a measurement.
{"formula": "Cs2TeF6", "space_group": "P6_3mc", "property": "refractive index and optical absorption", "method": {"name": "r²SCAN by independent particles, moved to HSE06's gap, without excitons, local fields, phonons or spin–orbit coupling", "program": "dft", "known_error": "In our tests on 54 crystals with direct gaps over 1.2 eV, it missed the refractive index measured below the gap by 3% on average, while Abbe numbers were about a quarter too high, and absorption near the edge was often only half the measured."}, "notes": ["If p, d or f levels of Te form a band edge, spin–orbit coupling mixes them, which can brighten a weak or forbidden transition, though not one that parity forbids, and can shrink the spread between polarisations.", "The onsets rest on HSE06's gap, which is too narrow in such halides, and leave out excitons, which lower a real edge and so take back part of that error. In our tests on five, that gap lay from 1.5 eV under the measured edge of absorption to 0.3 above it.", "The remaining notes are on the crystal's structure and ground state.", "The gap of a halide in r²SCAN is typically 25 to 35% too narrow, by our tests.", "With spin–orbit coupling a gap in r²SCAN is usually too narrow, so it needn't be nearer the real one than the gap without."], "caution": "Some of these results are doubtful; see the notes after them.", "values": {"refractive_index_at_long_wavelengths": 1.56, "electronic_permittivity": 2.44, "refractive_index_at_589_nm": 1.58, "refractive_index_at_589_nm_by_polarisation": {"across c": 1.6, "along c": 1.54}, "birefringence_at_long_wavelengths": 0.054, "birefringence_at_589_nm": 0.059, "abbe_number": 45, "onset_of_direct_absorption_at_1_per_μm_eV": 5.75, "onset_above_band_gap_eV": 0.03, "onset_of_direct_absorption_at_10_per_μm_eV": 6.02, "direct_absorption_at_589_nm_per_μm": 0, "efficiency_of_an_ideal_solar_cell_0.5_μm_thick_by_direct_absorption_percent": 0.0}, "structure": {"cell": {"a": 6.884, "c": 9.363}, "sites": [["Cs", "2a", 0, 0, 0], ["Cs", "2b", "1/3", "2/3", 0.2479], ["Te", "2b", "1/3", "2/3", 0.8108], ["F", "6c", 0.1607, 0.8393, 0.7478], ["F", "6c", 0.4573, 0.5427, 0.9507]], "relaxed_in": "r²SCAN", "starting_structure": "a guess, made by putting other elements into another crystal's structure, and relaxing or resizing it with learned potentials"}, "ground_state": {"method": "r²SCAN", "program": "dft", "energy_above_hull_meV_per_atom": 0, "magnetic_order": "none"}, "notes_on_the_results": {"notes": ["Every transition is moved up by 0.93 eV, which makes the least direct gap 5.73 eV, as in HSE06. That is also its band gap, to within 0.02 eV.", "The transition across r²SCAN's least direct gap, at Γ, is weak: its Kane energy 2|p|²/m is 0.57 eV, as a mean over polarisations (0.00 across c and 1.7 along c). The first transition at that point whose mean Kane energy is 1 eV or more lies 0.65 eV higher.", "Some polarisation reaches 1 per μm at 5.73 eV, and at 5.99 eV all of them do, a spread of 0.26 eV. By axis, it is first reached at 5.99 eV across c and 5.73 eV along c.", "Up to 13 eV, the mean ε₂, smoothed by 0.1 eV, has 5 peaks, of which the lowest in energy and the most prominent are 1.2 at 6.1 eV, 3.6 at 6.8 eV, 2.4 at 9.9 eV and 2.0 at 12.2 eV.", "Spin–orbit coupling, which is left out, narrows the least direct gap by 0.12 eV, and may move the onsets by as much."]}, "run_times": {"this_property": ["HSE06 single point with band energies (18 atoms, 18 k-points, bands at 3 k-points): 52 s on 16 vCPUs (Intel Xeon).", "r²SCAN single point with independent-particle optics (18 atoms, 48 k-points, 149 bands, k·p interpolation between the k-points): 94 s on 4 vCPUs (Intel Xeon).", "r²SCAN single point with independent-particle optics (18 atoms, 48 k-points, 1 k-point for the optics, 43 empty bands): 38 s on 4 vCPUs (Intel Xeon).", "Together these used 23 vCPU-minutes."]}}